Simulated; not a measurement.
{"material": "amorphous SiO₂/largely crystalline HfO₂ with an oxide layer of 75% Ce and 25% Nb", "family": "dipole layers between amorphous silica and largely crystalline hafnia", "design": {"dopant": "Nb", "codopant": "Ce", "share": 75}, "added_cations_1e14_per_cm2": {"Ce": 5.44, "Nb": 1.81}, "method": "Learned potentials made this structure. NEP89 quenched the two films, and PET-MAD relaxed them, and then, with every mass set to 25 u, melted the middle of the stack at 5000 K, held it at 3200 K for 4.5 ps, cooled it to 1400 K in 9 ps and then to 100 K, and relaxed it. r²SCAN at 500 eV (PAW, Γ point, dipole correction) then relaxed it for up to 12 steps, towards 0.12 eV/Å. Atoms tagged 0 stayed where the potentials put them, and those tagged 2 moved as one body. The undoped stacks' and crystalline oxides' values were calculated beforehand in the DFT code, with the same PAW files. A threshold shift is the vacuum step of a blank, which is the same stack with a layer of HfO₂, less this stack's.", "check_against_measurements": "This method missed its check: for six elements, differences between mean shifts were 0.32 V off, where 0.25 was allowed and predicting no change gives 0.44. That supports a large change's direction, and not its size. The other quantities are unchecked. No measured shift was compared for Ce. No measured shift was compared for Nb.", "limits": "There is no silicon channel, gate metal or fixed charge, and the layer was put at the interface by hand. The potentials have no explicit long-range electrostatics. PET-MAD's energies favour large dipoles more than r²SCAN's do, so it probably exaggerates differences between layers. The slab's free faces can set its gap. The melt's height is fixed by an assumed volume for each oxide, which the added thickness mostly repeats.", "note": "This is one small glass. Its step scatters from glass to glass by 0.6 to 1.2 V, depending on the layer, so only the mean of many is a prediction. A state's shares are as the DFT code divides it among the atoms, and another division would give other shares.", "zero_of_the_shifts": "The blank only adds HfO₂ to HfO₂, which should shift nothing, yet its vacuum step lies 0.26 ± 0.05 V from that of the stack with no layer, for an unknown cause. So the zero of these shifts is unsure by about that much, and those from the blank were mostly more negative than the measured ones.", "threshold_shift_of_all_cells_V": {"mean": -0.548, "standard_error": 0.058, "cells": 121, "mean_from_the_stack_with_no_layer": -0.285}, "r2SCAN": {"vacuum_step_hafnia_less_silica_eV": -0.923, "slab_gap_eV": 1.173, "highest_filled_state_shares": {"O": 0.95, "Si": 0.0, "Hf": 0.05, "Ce": 0.0, "Nb": 0.0}, "lowest_empty_state_shares": {"O": 0.04, "Si": 0.0, "Hf": 0.0, "Ce": 0.96, "Nb": 0.0}, "threshold_shift_V": -0.695, "largest_force_left_eV_per_angstrom": 0.051, "dopants": {"Ce": {"effective_coordination_number": 4.58, "oxygen_bond_angstrom": 2.197, "share_of_its_oxygens_on_Si": 0.36, "share_of_its_oxygens_on_Hf": 0.45}, "Nb": {"effective_coordination_number": 4.79, "oxygen_bond_angstrom": 1.925, "share_of_its_oxygens_on_Si": 0.22, "share_of_its_oxygens_on_Hf": 0.67}}, "Si_O_Si_bridges": 39, "oxygens_on_one_Si": 19, "O_O_bonds": 0}, "structure_from_the_learned_potentials": {"cell_angstrom": [10.5, 10.5, 30.0], "elements": "O O O O Si O Si O O O O O Si O O Si Si Si O Si Si O O O Si O Si O O Si O O O Si O O O O O Si Si O O Si O O O O O Si Si O O O O O O Si Si O Si O O O Si Si O O Si O O Si O O Hf Hf O O O O O O O O O Hf Hf O Hf O Hf Hf Hf Hf O O Hf O Hf O O O O O O O O Hf Hf O Hf Hf Hf O O O Hf O O O O O O Hf O Hf O O O O O O Hf Hf O O O Hf O O O O Hf Hf O O O O O O Ce O O Ce Ce Ce O O Nb O O O O Ce O Nb Ce O O", "tags": "1011000011011110101110010000111011011111000100010111010000001110010100101121121211222112121112222122121112122222112222212112111112122121111222121111111111111111111111111", "positions_angstrom": [[7.222, 3.669, 14.578], [8.443, 6.073, 7.983], [8.535, 1.574, 12.349], [5.015, 9.508, 12.033], [9.724, 2.888, 8.465], [2.887, 0.908, 8.169], [4.263, 3.494, 7.137], [10.034, 6.24, 5.973], [0.814, 8.906, 10.296], [0.443, 7.558, 12.499], [4.219, 4.968, 6.47], [10.088, 6.563, 10.315], [3.537, 1.772, 9.406], [4.996, 6.244, 10.461], [1.994, 6.198, 13.963], [7.697, 0.242, 5.994], [2.163, 2.103, 12.188], [8.454, 5.959, 6.35], [6.979, 7.022, 12.101], [7.993, 9.994, 16.935], [6.404, 5.847, 11.135], [3.634, 6.554, 8.332], [2.22, 6.694, 6.168], [0.55, 2.214, 12.182], [1.938, 1.7, 7.083], [7.77, 4.581, 5.76], [6.352, 8.117, 6.254], [4.83, 7.526, 6.11], [7.668, 5.433, 10.195], [5.102, 9.809, 10.462], [0.302, 7.984, 15.13], [3.028, 2.708, 6.381], [8.915, 8.839, 9.149], [9.078, 5.643, 9.418], [8.655, 2.882, 7.277], [9.411, 2.142, 9.921], [4.142, 8.683, 9.754], [2.825, 3.335, 13.025], [2.565, 2.127, 10.63], [9.567, 2.522, 11.539], [7.491, 9.409, 8.637], [9.236, 10.458, 5.551], [0.541, 7.594, 8.068], [1.288, 7.644, 13.907], [6.641, 9.567, 5.522], [3.904, 3.24, 8.729], [10.012, 4.357, 9.099], [6.639, 9.723, 9.956], [6.643, 8.289, 7.837], [3.77, 7.107, 9.833], [3.568, 5.164, 19.661], [7.296, 7.06, 14.7], [7.672, 0.173, 7.628], [0.547, 2.828, 15.842], [0.144, 10.117, 7.836], [0.609, 8.67, 5.667], [5.844, 3.1, 6.966], [0.024, 8.908, 8.916], [0.727, 7.261, 6.468], [7.322, 1.73, 5.442], [0.849, 7.39, 10.95], [9.32, 4.067, 12.061], [2.36, 6.844, 10.648], [1.306, 0.767, 5.911], [0.179, 10.134, 6.205], [2.645, 10.321, 14.26], [0.671, 2.4, 7.884], [5.86, 3.285, 18.819], [3.73, 6.478, 6.734], [7.495, 7.1, 5.708], [4.681, 0.819, 10.014], [7.357, 3.101, 6.349], [4.658, 5.329, 20.905], [2.976, 3.473, 20.328], [7.365, 7.085, 24.13], [0.98, 3.702, 20.423], [9.907, 8.624, 20.795], [8.513, 1.836, 24.558], [6.429, 9.516, 16.652], [8.839, 3.587, 22.745], [3.56, 9.393, 17.606], [8.039, 10.36, 18.601], [3.263, 5.332, 24.555], [0.865, 3.583, 22.552], [0.826, 8.835, 24.51], [4.066, 2.313, 19.107], [10.165, 6.727, 16.538], [8.514, 8.834, 24.558], [6.9, 3.423, 20.49], [6.114, 3.588, 22.545], [6.411, 0.097, 20.446], [1.308, 1.439, 17.024], [0.67, 7.054, 20.416], [7.365, 3.586, 24.131], [3.269, 8.839, 24.554], [6.072, 8.837, 24.499], [4.705, 8.838, 23.024], [3.468, 4.413, 15.494], [9.956, 8.836, 23.036], [3.268, 1.836, 24.554], [8.715, 8.517, 16.956], [3.584, 3.586, 22.737], [4.684, 6.243, 13.471], [3.599, 4.314, 18.225], [4.762, 8.961, 20.743], [3.589, 7.086, 22.745], [5.181, 1.869, 20.886], [4.704, 1.838, 23.024], [7.368, 0.084, 24.131], [0.824, 1.837, 24.512], [9.956, 1.837, 23.037], [2.118, 3.584, 24.134], [9.494, 1.577, 19.225], [7.0, 7.374, 18.617], [8.837, 7.089, 22.739], [6.068, 5.336, 24.502], [2.118, 7.086, 24.135], [6.115, 7.084, 22.543], [0.867, 7.088, 22.551], [10.155, 7.11, 18.631], [3.588, 0.088, 22.738], [7.258, 8.739, 20.639], [1.648, 0.315, 15.395], [2.123, 0.085, 24.136], [4.293, 6.553, 18.882], [6.009, 6.929, 20.332], [5.908, 1.695, 16.195], [0.652, 2.807, 18.63], [10.332, 2.042, 20.931], [0.82, 5.34, 24.503], [7.789, 1.537, 20.586], [8.51, 5.338, 24.554], [4.702, 5.335, 23.026], [3.645, 5.908, 16.864], [6.072, 1.838, 24.498], [4.759, 7.392, 16.02], [1.536, 5.946, 16.689], [6.685, 7.069, 16.61], [9.912, 5.448, 14.83], [8.841, 0.086, 22.745], [0.867, 0.085, 22.555], [6.116, 0.085, 22.545], [8.675, 8.437, 19.203], [9.952, 5.339, 23.03], [8.514, 0.739, 16.094], [0.066, 0.325, 18.063], [8.413, 3.216, 18.766], [4.173, 10.325, 14.928], [2.752, 0.748, 19.714], [3.386, 1.6, 17.24], [7.273, 3.751, 16.981], [6.265, 4.538, 12.108], [10.229, 5.26, 20.916], [1.354, 4.33, 14.703], [4.855, 4.321, 13.83], [7.518, 1.299, 14.163], [8.329, 5.701, 16.87], [7.23, 5.388, 20.476], [3.38, 9.557, 19.449], [5.762, 5.204, 16.64], [7.017, 9.912, 13.929], [5.248, 0.414, 18.765], [2.033, 5.631, 19.94], [8.313, 5.429, 13.394], [2.622, 0.734, 12.923], [4.825, 0.268, 16.692], [5.621, 8.225, 13.631], [2.071, 8.41, 19.943], [2.451, 8.781, 13.782]]}, "structure_after_r2SCAN": {"cell_angstrom": [10.5, 10.5, 30.0], "elements": "O O O O Si O Si O O O O O Si O O Si Si Si O Si Si O O O Si O Si O O Si O O O Si O O O O O Si Si O O Si O O O O O Si Si O O O O O O Si Si O Si O O O Si Si O O Si O O Si O O Hf Hf O O O O O O O O O Hf Hf O Hf O Hf Hf Hf Hf O O Hf O Hf O O O O O O O O Hf Hf O Hf Hf Hf O O O Hf O O O O O O Hf O Hf O O O O O O Hf Hf O O O Hf O O O O Hf Hf O O O O O O Ce O O Ce Ce Ce O O Nb O O O O Ce O Nb Ce O O", "tags": "1011000011011110101110010000111011011111000100010111010000001110010100101121121211222112121112222122121112122222112222212112111112122121111222121111111111111111111111111", "positions_angstrom": [[7.036, 3.487, 14.493], [8.443, 6.073, 7.983], [8.409, 1.474, 12.289], [5.012, 9.45, 12.014], [9.724, 2.888, 8.465], [2.887, 0.908, 8.169], [4.263, 3.494, 7.137], [10.034, 6.24, 5.973], [0.812, 8.904, 10.299], [0.502, 7.512, 12.494], [4.219, 4.968, 6.47], [10.113, 6.558, 10.305], [3.532, 1.764, 9.4], [5.05, 6.339, 10.431], [1.996, 5.948, 13.862], [7.697, 0.242, 5.994], [2.067, 1.881, 12.146], [8.454, 5.959, 6.35], [7.017, 6.904, 12.146], [7.988, 9.714, 16.883], [6.42, 5.818, 11.099], [3.634, 6.554, 8.332], [2.22, 6.694, 6.168], [0.456, 1.968, 12.141], [1.938, 1.7, 7.083], [7.77, 4.581, 5.76], [6.352, 8.117, 6.254], [4.83, 7.526, 6.11], [7.692, 5.411, 10.184], [5.098, 9.815, 10.454], [0.39, 7.737, 15.138], [3.028, 2.708, 6.381], [8.914, 8.836, 9.15], [9.094, 5.648, 9.409], [8.655, 2.882, 7.277], [9.37, 2.115, 9.892], [4.123, 8.734, 9.702], [2.723, 3.096, 13.018], [2.508, 2.043, 10.606], [9.496, 2.4, 11.521], [7.491, 9.409, 8.637], [9.236, 10.458, 5.551], [0.541, 7.594, 8.068], [1.353, 7.427, 13.886], [6.641, 9.567, 5.522], [3.904, 3.24, 8.729], [10.012, 4.357, 9.099], [6.637, 9.729, 9.955], [6.643, 8.289, 7.837], [3.785, 7.15, 9.807], [3.519, 4.867, 19.636], [7.264, 6.836, 14.676], [7.672, 0.173, 7.628], [0.547, 2.56, 15.837], [0.144, 10.117, 7.836], [0.609, 8.67, 5.667], [5.844, 3.1, 6.966], [0.024, 8.908, 8.916], [0.727, 7.261, 6.468], [7.322, 1.73, 5.442], [0.875, 7.384, 10.938], [9.302, 3.93, 12.085], [2.396, 6.861, 10.64], [1.306, 0.767, 5.911], [0.179, 10.134, 6.205], [2.666, 10.11, 14.21], [0.671, 2.4, 7.884], [5.826, 2.954, 18.804], [3.73, 6.478, 6.734], [7.495, 7.1, 5.708], [4.694, 0.848, 10.044], [7.357, 3.101, 6.349], [4.62, 4.994, 20.864], [2.922, 3.151, 20.297], [7.3, 6.754, 24.096], [0.928, 3.384, 20.408], [9.864, 8.306, 20.771], [8.448, 1.504, 24.524], [6.431, 9.22, 16.572], [8.774, 3.256, 22.711], [3.544, 9.106, 17.496], [8.01, 10.063, 18.542], [3.197, 5.001, 24.521], [0.8, 3.252, 22.518], [0.761, 8.504, 24.476], [4.016, 2.006, 19.094], [10.168, 6.489, 16.516], [8.449, 8.502, 24.524], [6.837, 3.096, 20.501], [6.048, 3.256, 22.511], [6.358, -0.224, 20.43], [1.284, 1.14, 17.005], [0.617, 6.731, 20.387], [7.3, 3.254, 24.097], [3.203, 8.508, 24.52], [6.007, 8.506, 24.465], [4.639, 8.506, 22.991], [3.56, 4.235, 15.41], [9.891, 8.505, 23.002], [3.202, 1.505, 24.52], [8.703, 8.229, 16.904], [3.519, 3.254, 22.703], [4.656, 6.151, 13.324], [3.581, 4.034, 18.199], [4.713, 8.659, 20.685], [3.524, 6.755, 22.711], [5.125, 1.545, 20.851], [4.639, 1.506, 22.99], [7.303, -0.247, 24.097], [0.758, 1.506, 24.479], [9.891, 1.505, 23.003], [2.053, 3.253, 24.101], [9.458, 1.267, 19.184], [6.969, 7.099, 18.601], [8.772, 6.758, 22.706], [6.002, 5.005, 24.468], [2.053, 6.754, 24.101], [6.05, 6.753, 22.509], [0.802, 6.757, 22.517], [10.104, 6.811, 18.6], [3.522, -0.243, 22.704], [7.227, 8.437, 20.623], [1.652, 0.07, 15.344], [2.057, -0.246, 24.102], [4.216, 6.305, 18.89], [5.973, 6.616, 20.306], [5.974, 1.412, 16.241], [0.619, 2.484, 18.602], [10.28, 1.716, 20.89], [0.755, 5.009, 24.469], [7.736, 1.224, 20.544], [8.445, 5.007, 24.52], [4.636, 5.004, 22.993], [3.663, 5.669, 16.862], [6.007, 1.507, 24.464], [4.761, 7.121, 15.956], [1.539, 5.671, 16.652], [6.688, 6.85, 16.602], [9.912, 5.229, 14.802], [8.775, -0.246, 22.711], [0.801, -0.247, 22.521], [6.05, -0.246, 22.511], [8.644, 8.157, 19.182], [9.887, 5.008, 22.996], [8.52, 0.452, 16.032], [0.028, 0.017, 18.001], [8.387, 2.915, 18.715], [4.2, 10.184, 14.848], [2.714, 0.396, 19.596], [3.386, 1.338, 17.184], [7.189, 3.529, 17.031], [6.198, 4.45, 11.98], [10.171, 4.936, 20.873], [1.337, 4.114, 14.732], [4.709, 4.198, 13.6], [7.503, 1.115, 14.154], [8.316, 5.445, 16.789], [7.173, 5.062, 20.414], [3.346, 9.197, 19.353], [5.754, 5.028, 16.846], [7.021, 9.735, 13.88], [5.225, 0.099, 18.712], [1.988, 5.313, 19.941], [8.205, 5.221, 13.457], [2.55, 0.5, 12.851], [4.815, 0.018, 16.677], [5.59, 8.094, 13.606], [2.014, 8.078, 19.837], [2.555, 8.54, 13.794]]}, "run_times": ["melt and quench of 2 cells with the learned potential PET-MAD, 64 runs (169 atoms): 2,095 to 5,695 s each on 4 vCPUs (AMD EPYC, Intel Xeon).", "r²SCAN relaxation, 127 runs (169 atoms): 546 to 6,864 s each on 16 vCPUs (AMD EPYC, Intel Xeon).", "HSE06 single point, 4 runs (169 atoms): 672 to 1,962 s each on 16 vCPUs (AMD EPYC, Intel Xeon).", "r²SCAN relaxation, with no result as it passed its time limit: 21,604 s on 16 vCPUs (Intel Xeon)."]}